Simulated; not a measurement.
{"formula": "BaHgS2", "space_group": "Pmc2_1", "property": "the gap and the moments in a hybrid functional", "method": {"name": "a hybrid functional, starting from the crystal as relaxed in r²SCAN+rVV10", "program": "dft", "settings": {"hybrid": "r2SCANh"}, "run_in": "r²SCANh", "as_run": ["The DFT code calculated the crystal as relaxed in r²SCAN+rVV10, with no atom moved, in r²SCANh, which has 10% exact exchange at every range, with the rest of exchange and correlation from r²SCAN."], "in_general": "Bands and any moments are made self-consistent in the hybrid from the ground state's magnetic order, with atoms held and without spin–orbit coupling. The less a crystal screens, the more exact exchange it needs. In our tests against 125 nonmagnetic solids' measured gaps, HSE06 was mostly nearer where PBE0 gave under 5 eV, which averaged 0.5 too wide. PBE0 was nearer above. Beyond 6.5 eV both fell short. The DFT code gives the levels and the moments, and our own scripts find the band edges among them."}, "notes": ["The DFT code calculated the crystal as relaxed in r²SCAN+rVV10, with no atom moved, in r²SCANh, which has 10% exact exchange at every range, with the rest of exchange and correlation from r²SCAN."], "values": {"band_gap_by_r²SCANh_in_eV": 1.98}, "structure": {"cell": {"a": 4.218, "b": 14.363, "c": 7.337}, "sites": [["Ba", "2a", 0, 0.1015, 0], ["Ba", "2a", 0, 0.3911, 0.3221], ["Hg", "2b", 0.5, 0.142, 0.5035], ["Hg", "2b", 0.5, 0.3523, 0.8395], ["S", "2a", 0, 0.2234, 0.6155], ["S", "2b", 0.5, 0.0159, 0.2745], ["S", "2b", 0.5, 0.262, 0.1067], ["S", "2b", 0.5, 0.4688, 0.6142]], "relaxed_in": "r²SCAN+rVV10", "starting_structure": "a measured one from the Crystallography Open Database"}, "notes_on_the_results": {"notes": ["Band gap (r²SCANh): 1.98 eV, indirect, from a point near k = (0.05, 0, 0) to the zone-boundary point k = (0, 0.5, 0). At their nearest, the two edges' k-points lie 0.23 Å⁻¹ apart. The least direct gap is 2.03 eV, at the zone-boundary point k = (0, 0.5, 0). r²SCAN+rVV10's own gap is 1.44 eV, and its least direct gap is 1.49 eV. Here k is in the reciprocal axes of the conventional cell."]}, "run_times": {"this_calculation": ["r²SCANh single point with band energies (16 atoms, 32 k-points, bands at 4 k-points): 31 s on 32 vCPUs (AMD EPYC)."]}}